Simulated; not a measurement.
{"formula": "Rb3Ce3CrSe8", "space_group": "R-3m", "property": "relaxed structure and formation energy", "method": {"name": "r²SCAN+rVV10", "program": "dft", "known_error": "On compounds with a large volume per atom in our tests, it missed measured formation enthalpies by 0.06 eV per atom and volumes by 1.7% on average. Its competing phases and elements may have used any of our builds. Put on one zero, their energies agreed within 0.13 meV per atom in nine of ten, but about one magnetic run in fifty ended in another state."}, "notes": ["A learned potential took the relaxation's first steps, and DFT finished it. No distortion of lower symmetry was looked for, except any that an order of spins or orbitals brings, so the crystal may be unstable against one.", "The hull is built from a list of measured and predicted phases of these elements, in the same method. Most of those were relaxed by a learned potential and then loosely by DFT, which in a few left the potential's cell as it was.", "In our tests the cohesive energies of 22 transition metals missed by 0.4 eV per atom on average, and a compound carries its elements' errors in proportion.", "The states at the Fermi level are averaged over about 0.1 eV.", "A label such as Se1 counts that element's sites, in the structure's order.", "The formation energy is relative to bcc Rb, fcc Ce, antiferromagnetic bcc Cr and trigonal Se.", "Our list of phases has no other structure of this formula, so none was compared.", "r²SCAN leaves the 4f electron of trivalent Ce at the Fermi level, which can make an insulator a metal. A partly filled 4f shell has several states in r²SCAN, and a calculation can end in one that is up to 0.1 eV per atom above the lowest.", "Without a U, r²SCAN+rVV10 can turn an insulating sulfide or selenide with moments into a metal, as r²SCAN did GaV₄S₈ in our tests, though most such metals had no gap in HSE06 either.", "r²SCAN+rVV10 can give a metal moments that are too large, or that the real one lacks, and can choose the wrong order.", "The moment on Ce is the spin alone, without the orbital moment, which opposes the spin and is usually larger."], "caution": "Some of these results are doubtful; see the notes after them.", "values": {"formation_energy_eV_per_atom": -1.695, "energy_above_hull_meV_per_atom": 72, "cohesive_energy_eV_per_atom": 4.42, "band_gap_eV": 0.0, "states_at_fermi_level_per_eV_per_atom": 0.93, "unenhanced_sommerfeld_coefficient_mJ_per_K2_per_mol_of_atoms": 2.18, "density_g_per_cm3": 4.64, "volume_Å3_per_atom": 32.48, "magnetic_order": "ferromagnetic", "kind_of_order_is_decided_in_this_method": false, "net_moment_μB_per_formula_unit": 5.0, "dimensions_of_bonding": 3, "is_polar": false, "nearest_neighbours_Å": {"Cr–Se": 2.65, "Ce–Se": 2.92, "Rb–Se": 3.39}, "neighbours": {"Rb": "6 Se (2 at 3.39 and 4 at 3.44 Å)", "Ce": "6 Se (2 at 2.92 and 4 at 2.93 Å) [CeSe₆ octahedron, angles 78 to 102°]", "Cr": "6 Se at 2.65 Å [CrSe₆ octahedron]", "Se1": "3 Ce at 2.92 Å and 3 Rb at 3.39 Å", "Se2": "1 Cr at 2.65 Å, 2 Ce at 2.93 Å and 2 Rb at 3.44 Å"}, "lowest_mixture_of_other_formulas": [{"formula": "RbCeSe2", "space_group": "R-3m", "share_of_atoms": 0.693, "formation_energy_eV_per_atom": -2.017, "structure_is_from": "the Materials Project"}, {"formula": "RbCr5Se8", "space_group": "C2/m", "share_of_atoms": 0.187, "formation_energy_eV_per_atom": -0.96, "structure_is_from": "the Materials Project"}, {"formula": "RbCe2Se6", "space_group": "Immm", "share_of_atoms": 0.12, "formation_energy_eV_per_atom": -1.583, "structure_is_by_analogy": true}], "energy_above_that_mixture_meV_per_atom": 72}, "structure": {"cell": {"a": 8.366, "c": 24.113}, "sites": [["Rb", "9d", 0.5, 0, 0.5], ["Ce", "9e", 0.5, 0, 0], ["Cr", "3a", 0, 0, 0], ["Se", "6c", 0, 0, 0.2654], ["Se", "18h", 0.1519, 0.8481, 0.0614]], "relaxed_in": "r²SCAN+rVV10", "before_relaxation": {"source": "a calculated one from the Alexandria database", "space_group": "R-3m", "cell": {"a": 8.43, "c": 24.414}, "sites": [["Rb", "9d", 0.5, 0, 0.5], ["Ce", "9e", 0.5, 0, 0], ["Cr", "3a", 0, 0, 0], ["Se", "6c", 0, 0, 0.2662], ["Se", "18h", 0.1518, 0.8482, 0.0604]]}}, "notes_on_the_results": {"notes": ["Through its 6 Se, Ce shares edges with 4 Ce and 2 Cr. Through its 6 Se, Cr shares edges with 6 Ce. That count leaves out Rb.", "The magnetic order is undecided, since the lowest states are too close to rank with confidence.", "Any gap is under 0.05 eV. Its Fermi level lies less than 0.1 eV above a gap of about 0.8 eV, with 2 electrons between them for every 15 atoms, and less than 0.1 eV below a gap of about 0.6 eV, with 1 hole between them for every 15 atoms."]}, "run_times": {"relaxation_and_ground_state": ["The learned potential PET-OMat, first guess at the structure, which DFT may not use (15 atoms): 8 s on 4 vCPUs (AMD EPYC).", "r²SCAN+rVV10 single point, 2 runs (15 atoms, 25 k-points, spin-polarised): 61 s (light settings) and 1.7 min on 4 vCPUs (AMD EPYC).", "r²SCAN+rVV10 single point, 11 runs (spin-polarised): from 30 s (15 atoms, 108 k-points, light settings) to 7.8 min (15 atoms, 200 k-points) on 16 vCPUs, summing to 30 min.", "r²SCAN+rVV10 relaxation (15 atoms, 108 k-points, spin-polarised, 6 steps): 2.5 min on 16 vCPUs (AMD EPYC).", "r²SCAN+rVV10 single point, 2 runs (15 atoms, spin-polarised, light settings): 9 s (25 k-points) and 37 s (108 k-points) on 16 vCPUs.", "r²SCAN+rVV10 single point, with its SCF unconverged (15 atoms, 25 k-points, spin-polarised, light settings): 62 s on 16 vCPUs (AMD EPYC).", "r²SCAN+rVV10 single point with band energies, 2 runs (15 atoms, 200 k-points, spin-polarised): 85 s (bands at 24 k-points) and 3.2 min (bands at 65 k-points) on 16 vCPUs.", "Together these used 11 vCPU-hours."]}}